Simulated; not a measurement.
{"formula": "Mg3ZnO4", "space_group": "Cm", "property": "core-level binding energy in X-ray photoemission", "of": {"line": "Zn 2p3/2"}, "method": {"name": "HSE06 without the valence electrons' spin–orbit coupling, with a core electron taken out of one atom in a supercell of 64 atoms, and the valence electrons relaxed (ΔSCF)", "program": "dft", "known_error": "In our tests without moments, this calculation in HSE06 put 15 measured lines of elements past Ti too low by 0.4 to 2.8 eV, so only differences between one element's crystals should be set against measurements."}, "notes": ["The hole leaves the supercell charged. The DFT code adds 0.72 eV for its periodic images, with the electrons' permittivity of 3.1 that it gives in r²SCAN.", "Counted from the valence band's top, an energy tells as much of that top as of the atom's charge, and a spectrum that is counted from the Fermi level would lie higher.", "The energies are the calculation's own, with no measured line to set their scale. In the supercell, the DFT code's search for a lower state of the electrons was off. Satellites, vibrations and surfaces are left out.", "The remaining notes are on the crystal's structure and ground state.", "The gap in r²SCAN is typically 20 to 30% too narrow, by our tests."], "caution": "The crystal's structure or ground state is in some doubt; see the notes after the results.", "values": {"binding_energy_from_the_valence_band_top_eV": 1016.14, "counted_from": "the valence band's top"}, "structure": {"cell": {"a": 11.656, "b": 3.274, "c": 5.655, "beta": 119}, "sites": [["Mg", "2a", 0, 0, 0], ["Mg", "2a", 0.2488, 0, 0.915], ["Mg", "2a", 0.498, 0, 0.5028], ["Zn", "2a", 0.7461, 0, 0.4172], ["O", "2a", 0.0554, 0, 0.723], ["O", "2a", 0.3032, 0, 0.3046], ["O", "2a", 0.5503, 0, 0.2197], ["O", "2a", 0.8053, 0, 0.8086]], "relaxed_in": "r²SCAN", "starting_structure": "an ordered model of a disordered alloy, made by putting other elements into a structure from the Materials Project or the Crystallography Open Database and relaxing it with the learned potential PET-OMat"}, "ground_state": {"method": "r²SCAN", "program": "dft", "energy_above_hull_meV_per_atom": 82, "magnetic_order": "none"}, "notes_on_the_results": {"notes": ["The same calculation in plain r²SCAN gives 1022.25 eV. Part of that difference is the core's own, and alike in all of the element's crystals.", "The remaining notes are on the crystal's structure and ground state.", "Another structure of this formula, one from the Materials Project in space group Pm-3m, lies 60 meV per atom below the crystal."]}, "run_times": {"this_property": ["HSE06 single point (8 atoms, 64 k-points): 13 s on 16 vCPUs (AMD EPYC).", "r²SCAN DFPT permittivity and Born charges with their ground state (8 atoms, 96 k-points, further k-points of its own for the field's response): 8 s on 16 vCPUs (AMD EPYC).", "pydefect, image-charge correction: 2 s on 4 vCPUs (AMD EPYC).", "HSE06 ΔSCF core-level binding energy from a ground state and a spin-polarised core-hole run (64 atoms, 8 k-points): 19 min on 16 vCPUs (AMD EPYC).", "r²SCAN single point (8 atoms, 64 k-points): 4 s on 4 vCPUs (AMD EPYC).", "r²SCAN ΔSCF core-level binding energy from a ground state and a spin-polarised core-hole run (64 atoms, 8 k-points): 43 s on 16 vCPUs (AMD EPYC).", "Together these used 5.4 vCPU-hours."]}}